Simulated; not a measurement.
{"step": "CH3N(CH3)CH2CN(CH3)CH3* → CH3N(CH3)CCH2* + N(CH3)2*", "face": "NiAl(110)", "about": "Part of a network of reactions for the thermal atomic layer deposition of NiAl on itself. The slab was cut from the crystal at rev-vdW-DF2's lattice (a = 2.881 Å), and is 6.2 Å thick, with its lowest 50% of atoms held and Al and Ni outermost. In rev-vdW-DF2 it had the lowest surface energy of 8 endings of 5 low-index faces that aren't polar, each in its smallest cell, at chemical potentials midway between those of the film's equilibria with its two neighbouring solids. In rev-vdW-DF2's tests of this slab with Cl, CO and an adatom, a finer k-mesh than the energies' moved an energy of adsorption by up to 0.02 eV (1.2%), a wider cell (where the site was the same) by 0.01 eV (1.1%), and more held layers by 0.04 eV (2.9%), where the percentages are of those energies' mean size.", "method": "Plane-wave PAW DFT in our DFT code. rev-vdW-DF2 made the structures and vibrations, from starts that learned potentials proposed, and r²SCAN+rVV10, optB88-vdW and RPBE are single points on those structures. optB88-vdW is close kin to rev-vdW-DF2, so their agreement shows little, and RPBE has no dispersion, so it binds large fragments too weakly. A star marks what is adsorbed. Each fragment is alone in its cell on a clean face, where a film that grows is crowded and rough. Energies are electronic, with no zero-point energy unless they say so. The slab is Al32Ni32, with its lowest 32 atoms held, in a cell of 0.94 nm² by 22.5 Å, with a dipole correction. Its k-mesh is 2×2 shifted for structures and 3×3 for energies, which are extrapolated from a Gaussian smearing of 0.2 eV. Each energy had a search for lower electronic states. rev-vdW-DF2's also tested for a magnet, and the other methods have spin only where it found one. Wavenumbers are with the slab held still, so by the reduced mass the stretch of a bond to one of its atoms is too low, by up to about half where that atom is much the lighter. Reactants and products are each at their lowest found, and apart, from runs that aren't among those timed here. Atoms count as bonded within 1.22 times the sum of their covalent radii plus 0.1 Å, and hollows of different stacking aren't told apart.", "search": "The learned potential PET-MAD began 18 scans and 40 guesses with the bonds half made, and refined the lowest, which it also tried at 24 other places. Another learned potential climbed from 32 copies of the lowest tops. DFT tried 1 of the lowest paths, and a lower one may exist. Moves between sites and conformers are taken to be faster than the step. One calculator jumped between all these structures, which is the likely cause of any warning on its trajectory's energy.", "known_errors": ["Against 15 barriers of small molecules on Ru, Rh, Ir and NiAl, derived from measurements (three are those of functionals that match molecular beams, one of them RPBE), the mean absolute error was 0.41 eV (46% of the mean size) in rev-vdW-DF2, 0.50 (55%) in r²SCAN+rVV10, 0.35 (39%) in optB88-vdW and 0.16 (18%) in RPBE. On average rev-vdW-DF2 put the 7 from the gas 0.56 eV (77%) too low, the 5 splittings on the surface 0.29 eV (31%) too low and the 3 recombinations 0.28 eV (22%) too high. In rev-vdW-DF2, 29 differences between them of over 0.2 eV (0.87 on average) were 58% off, and 86% had the right sign. So rev-vdW-DF2 missed our pass mark (0.2 eV and 25%, with differences under 50% off and 85% right in sign). RPBE met it. Trends between faces are barely tested. No measured case had a halogen, a precursor or a large ligand, or was on Mo or a silicide.", "A random 162 steps were searched again on PET-MAD alone, about three times as hard and from another seed. In rev-vdW-DF2 its top was over 0.1 eV lower (about 14% of a typical barrier) in 24, and that much higher in 11. Only 10 of the lower ones were converged saddles that lead to the products, and those were at most 0.5 eV lower.", "As a test of the program alone, VASP made r²SCAN+rVV10 single points on the same structures for 1099 steps of smaller fragments without spin. Its barriers differed from our DFT code's by a mean 0.004 eV (0.6% of their mean size), and by at most 0.03."], "outcome": "The top is a saddle that was converged on DFT's forces, with a negative curvature along its mode. DFT relaxations from its two sides gave the structures before and after it. Those could stop at 0.05 eV/Å, so either may be a shelf and no true minimum.", "top_above_the_reactants_eV": {"rev-vdW-DF2": 0.67, "r²SCAN+rVV10": 0.75, "optB88-vdW": 0.56, "RPBE": 0.56, "range": "0.19 eV, 30% of their mean size (0.19 eV without RPBE)"}, "reaction_energy_eV": {"rev-vdW-DF2": -0.07, "r²SCAN+rVV10": -0.15, "optB88-vdW": -0.1, "RPBE": -0.14, "range": "0.08 eV, 70% of their mean size (0.08 eV without RPBE)", "signs": "agree"}, "rates": {"about": "By transition-state theory, at kT/h over the highest in free energy of the top and the two sides, with no tunnelling, diffusion or count of equivalent paths. Where two fragments meet, a constant is per site, and is to be multiplied by both coverages. The adsorbate's atoms vibrate harmonically on a rigid slab, with imaginary modes and those under 50 cm⁻¹ raised to that, which understates the entropy of what is loosely bound.", "°C": [200, 300, 400], "forward": {"rev-vdW-DF2_zero_point_change_to_the_top_eV": -0.13, "rev-vdW-DF2_prefactor_over_the_top_at_300_°C_per_s": "8.3e+13", "log10_rate_constant_per_s": {"rev-vdW-DF2": [8.1, 9.2, 10.0], "r²SCAN+rVV10": [7.2, 8.5, 9.4], "optB88-vdW": [9.2, 10.1, 10.8], "RPBE": [9.2, 10.1, 10.8], "range": [2.0, 1.6, 1.4], "range_without_RPBE": [2.0, 1.6, 1.4]}}, "backward": {"rev-vdW-DF2_zero_point_change_to_the_top_eV": -0.03, "rev-vdW-DF2_prefactor_over_the_top_at_300_°C_per_s": "1.2e+13", "log10_rate_constant_per_s": {"rev-vdW-DF2": [5.5, 6.9, 7.8], "r²SCAN+rVV10": [3.8, 5.5, 6.6], "optB88-vdW": [6.3, 7.5, 8.4], "RPBE": [5.9, 7.2, 8.1], "range": [2.5, 2.0, 1.8], "range_without_RPBE": [2.5, 2.0, 1.8]}}}, "in_rev-vdW-DF2": {"apart": {"CH3N(CH3)CH2CN(CH3)CH3*": "N to 1 Al (×2); C to 1 Al and 1 Ni", "CH3N(CH3)CCH2*": "C to 1 Ni; C to 1 Al and 1 Ni; N to 1 Al", "N(CH3)2*": "N to 2 Al"}, "along_the_path": {"before": {"eV_against_the_top_on_the_structures_mesh": -0.66, "parting_C11–N14_Å": 1.53, "bonded": "N to 1 Al (×2); C to 1 Al and 1 Ni"}, "top": {"eV_against_the_top_on_the_structures_mesh": 0.0, "parting_C11–N14_Å": 2.43, "bonded": "N to 1 Al (×2); C to 1 Al and 1 Ni"}, "after": {"eV_against_the_top_on_the_structures_mesh": -0.38, "parting_C11–N14_Å": 4.08, "bonded": "N to 1 Al; C to 1 Al and 1 Ni; N to 1 Al and 1 Ni"}}, "at_the_top": {"bonds_to_the_slab_Å": {"N5–Al(s)": [2.09], "C10–Ni(s)": [2.05], "C10–Al(s)": [2.11], "N14–Al(s)": [1.93]}, "own_bonds_Å": {"C1–N5": 1.48, "N5–C6": 1.48, "N5–C10": 1.51, "C10–C11": 1.38, "N14–C15": 1.45, "N14–C19": 1.45}, "bader_charge_e": -1.47, "bader_charges_e": {"C1": 0.28, "N5": -1.12, "C6": 0.28, "C10": -0.41, "C11": -0.01, "N14": -1.23, "C15": 0.34, "C19": 0.34}, "work_function_eV": {"clean": 4.89, "with_it": 3.65}, "d_band_centre_of_the_bonded_atoms_when_clean_eV": -1.53, "largest_move_of_a_slab_atom_Å": 0.43, "wavenumbers_cm-1": "91i 69 100 104 118 158 177 190 207 223 231 248 250 266 273 288 297 342 447 456 490 590 711 764 893 915 932 989 1032 1056 1059 1067 1101 1134 1138 1162 1193 1203 1289 1370 1376 1395 1399 1401 1413 1415 1421 1428 1429 1439 1446 1450 2841 2849 2876 2885 2910 2914 2949 2952 2978 2984 2989 3008 3019 3072", "structure_Å": "C1 0.00 0.00 2.87; H2 -0.05 -0.58 3.81; H3 -0.93 -0.14 2.30; H4 0.12 1.07 3.09; N5 1.15 -0.45 2.05; C6 2.39 -0.26 2.83; H7 2.50 0.81 3.07; H8 2.36 -0.84 3.77; H9 3.25 -0.58 2.23; C10 0.95 -1.86 1.55; C11 0.97 -2.90 2.46; H12 0.55 -3.86 2.18; H13 1.15 -2.75 3.53; N14 2.92 -4.35 2.35; C15 2.44 -5.46 3.15; H16 1.61 -5.98 2.66; H17 3.24 -6.21 3.34; H18 2.09 -5.11 4.14; C19 3.99 -3.66 3.04; H20 4.92 -4.27 3.11; H21 4.26 -2.73 2.52; H22 3.69 -3.40 4.07; Al(s) 1.23 0.31 0.11; Al(s) -0.48 -2.09 0.02; Ni(s) 2.05 -2.18 -0.15; Al(s) 2.93 -4.48 0.42"}}, "run_times": ["a search for a fragment's poses with the learned potential PET-MAD (86 atoms): 507 s on 16 vCPUs (AMD EPYC).", "a search for a step's saddles with the learned potential PET-MAD (86 atoms): 786 s on 16 vCPUs (AMD EPYC).", "rev-vdW-DF2 search for a saddle and its ends in our DFT code, with the learned potential PET-MAD choosing the steps (86 atoms): 243 s on 16 vCPUs (AMD EPYC).", "rev-vdW-DF2 relaxation of a slab in our DFT code (64 atoms): 23 s on 16 vCPUs (AMD EPYC).", "rev-vdW-DF2 single point on a slab in our DFT code, with a search for lower electronic states, 3 runs (64 to 86 atoms): 11 to 152 s each on 16 vCPUs (AMD EPYC).", "r²SCAN+rVV10 single point on a slab in our DFT code, with a search for lower electronic states, 2 runs (64 to 86 atoms): 71 to 143 s each on 16 vCPUs (AMD EPYC, Intel Xeon).", "optB88-vdW single point on a slab in our DFT code, with a search for lower electronic states, 2 runs (64 to 86 atoms): 18 to 153 s each on 16 vCPUs (AMD EPYC, Intel Xeon).", "RPBE single point on a slab in our DFT code, with a search for lower electronic states, 2 runs (64 to 86 atoms): 17 to 32 s each on 16 vCPUs (AMD EPYC).", "searches for saddles and their ends with a learned potential, and not DFT (86 atoms): 5 s on one shared H100.", "rev-vdW-DF2 force constants of an adsorbate by finite differences in our DFT code, 4 runs (86 atoms): 269 to 434 s each on 16 vCPUs (AMD EPYC)."]}